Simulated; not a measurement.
{"formula": "Cu2PO4", "space_group": "P-1", "property": "magnetic moments under pressure", "method": {"name": "r²SCAN, from cells of slightly less and more volume with the shape and atoms relaxed, at 0 K", "program": "dft", "known_error": "In our tests of r²SCAN on three strongly magnetic metals, the net moment's fall with pressure was within 12% of the measured one in two of them, but three times too small in YFe₂, and in 29 crystals whose d ln m/d ln V was 1 or more, another meta-GGA found no magnetic order in half, and typically differed by a factor of two in the rest."}, "notes": ["The remaining notes are on the crystal's structure and ground state.", "r²SCAN binds monovalent Cu in oxides too weakly against divalent Cu and the metal, by about 0.1 eV for each Cu atom in our test against measurement. So it makes Cu₂O unstable against CuO and Cu, though the real one is stable.", "Without a U, r²SCAN can turn an insulating oxide or halide with moments into a metal.", "r²SCAN can give a metal moments that are too large, or that the real one lacks, and can choose the wrong order."], "structure": {"cell": {"a": 5.999, "b": 6.2, "c": 9.27, "alpha": 74.13, "beta": 84.31, "gamma": 79.59}, "sites": [["Cu", "2i", 0.026, 0.1162, 0.2286], ["Cu", "2i", 0.192, 0.3272, 0.4709], ["Cu", "2i", 0.4356, 0.1856, 0.8485], ["Cu", "2i", 0.4515, 0.6164, 0.8666], ["P", "2i", 0.1209, 0.6989, 0.1164], ["P", "2i", 0.2901, 0.805, 0.5019], ["O", "2i", 0.1245, 0.2561, 0.8305], ["O", "2i", 0.1337, 0.6453, 0.4783], ["O", "2i", 0.151, 0.7132, 0.9452], ["O", "2i", 0.1947, 0.0495, 0.4091], ["O", "2i", 0.2416, 0.4608, 0.1996], ["O", "2i", 0.245, 0.885, 0.1451], ["O", "2i", 0.2783, 0.8024, 0.6685], ["O", "2i", 0.4731, 0.2619, 0.5614]], "relaxed_in": "r²SCAN", "starting_structure": "a calculated one from the Materials Project"}, "values": {"log_moment_slope_with_log_volume": 0.18, "hydrostatic_bulk_modulus_GPa": 76.2}, "ground_state": {"method": "r²SCAN", "program": "dft", "energy_above_hull_meV_per_atom": 24, "magnetic_order": "ferrimagnetic", "kind_of_order_is_decided_in_this_method": false}, "notes_on_the_results": {"notes": ["With 2% less and more volume (steps of 0.02 in ln V), and the shape and atoms relaxed, in the same magnetic order, the pressure changes by +1.64 and −1.41 GPa, which is a bulk modulus of 76.2 GPa. Each 1% of volume changes a by 0.15%, b by 0.40% and c by 0.45%, and the angles too.", "The integral of the spin density's size, which is 0.15 μB per atom, changes by −0.39% when squeezed and by +0.34% when stretched, so d ln m/d ln V is 0.18. The net moment changes by −0.006 and +0.006 μB per formula unit.", "The remaining notes are on the crystal's structure and ground state.", "The ground state's Fermi level lies about 0.8 eV below a gap of about 0.9 eV, with 4 holes between them for every 28 atoms."]}, "run_times": {"this_property": ["r²SCAN relaxation in a fixed cell, 9 runs (28 atoms, 320 k-points, spin-polarised): from 3.8 min (5 steps) to 6.1 min (7 steps) on 16 vCPUs (AMD EPYC), summing to 48 min."]}}